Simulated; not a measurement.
{"formula": "NiCo2O6", "space_group": "C2/m", "property": "band gap", "method": {"name": "HSE06, without phonons or spin–orbit coupling", "program": "dft", "known_error": "In our tests on 44 magnetic insulators of 3d metals, HSE06 missed the measured gap, mostly an edge of absorption, by 0.7 eV on average, and was usually too wide."}, "notes": ["Whether the gap is direct is judged in the zone of the magnetic cell, which is twice as large as the crystal's primitive cell and folds its bands.", "If this gap lies between the filled and the empty d levels of Ni, HSE06 may overstate it, since in pyrite it sets such levels over 1 eV farther apart than GW does (Zhang and Jiang, 2021, Front. Chem. 9, 747972).", "The remaining notes are on the crystal's structure and ground state.", "r²SCAN+U+rVV10 can choose the wrong magnetic order, or give one to a crystal that really has none."], "values": {"band_gap_eV": 2.27, "gap_type": "indirect", "least_direct_gap_eV": 2.31, "sizes_of_the_largest_moments_within_atomic_spheres_μB": {"Co": 1.02}}, "structure": {"cell": {"a": 11.899, "b": 2.794, "c": 5.43, "beta": 100.81}, "sites": [["Ni", "2a", 0, 0, 0], ["Co", "4i", 0.3338, 0, 0.6668], ["O", "4i", 0.1575, 0, 0.1032], ["O", "4i", 0.1748, 0, 0.5633], ["O", "4i", 0.4928, 0, 0.7712]], "relaxed_in": "r²SCAN+U+rVV10 (U = 2.4 eV on Ni and 2.3 eV on Co)", "starting_structure": "a calculated one from the Materials Project"}, "ground_state": {"method": "r²SCAN+U+rVV10", "program": "dft", "energy_above_hull_meV_per_atom": 185, "band_gap_eV": 1.41, "magnetic_order": "antiferromagnetic"}, "run_times": {"this_property": ["HSE06 single point with band energies (18 atoms, 48 k-points, bands at 9 k-points, spin-polarised): 58 s on 16 vCPUs (AMD EPYC)."]}}